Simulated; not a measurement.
{"formula": "CdO", "space_group": "Fm-3m", "property": "refractive index and optical absorption", "method": {"name": "r²SCAN by independent particles, moved to HSE06's gap, without excitons, local fields, phonons or spin–orbit coupling", "program": "dft", "known_error": "In our tests on 54 crystals with direct gaps over 1.2 eV, it missed the refractive index measured below the gap by 3% on average, while Abbe numbers were about a quarter too high, and absorption near the edge was often only half the measured."}, "notes": ["The onsets share the error of HSE06's gap. In our tests on 31 oxides and halides of Zn, Cd, Ga, In, Ge, Sn or Sb, HSE06's gap was nearly always narrower than the measured one, by 0.55 eV on average.", "The remaining notes are on the crystal's structure and ground state.", "The gap of an oxide of Zn, Cd, In or tetravalent Sn in r²SCAN is often half the real one."], "caution": "Some of these results are doubtful; see the notes after them.", "values": {"refractive_index_at_long_wavelengths": 2.28, "electronic_permittivity": 5.19, "refractive_index_at_589_nm": 2.5, "abbe_number": null, "onset_of_direct_absorption_at_1_per_μm_eV": 2.27, "onset_above_band_gap_eV": 1.37, "onset_of_direct_absorption_at_10_per_μm_eV": 2.83, "direct_absorption_at_589_nm_per_μm": 0, "efficiency_of_an_ideal_solar_cell_0.5_μm_thick_by_direct_absorption_percent": 4.8}, "measured": ["The measured electronic permittivity is 5.4 (quoted on the web site ucl.ac.uk).", "The measured refractive index is 2.49, for lithium light of 671 nm (quoted by the Handbook of Mineralogy).", "An index that is measured with visible or near-infrared light lies above its long-wavelength limit, and the more so the nearer the light is to the gap.", "Measured: electronic permittivity 5.4.", "Measured: refractive index 2.49 (monteponite (halite type), at 589 nm).", "Measured: refractive index 2.49 (NaCl type, average over various wavelengths)."], "structure": {"cell": {"a": 4.706}, "sites": [["Cd", "4a", 0, 0, 0], ["O", "4b", 0.5, 0.5, 0.5]], "relaxed_in": "r²SCAN", "starting_structure": "a measured one from the Crystallography Open Database"}, "ground_state": {"method": "r²SCAN", "program": "dft", "energy_above_hull_meV_per_atom": 0, "magnetic_order": "none"}, "notes_on_the_results": {"notes": ["Every transition is moved up by 0.81 eV, which makes the least direct gap 2.27 eV, as in HSE06. The band gap in HSE06 is 0.90 eV, and without phonons nothing is absorbed between the two.", "The transition across r²SCAN's least direct gap, at Γ, is allowed: its Kane energy 2|p|²/m is 9.4 eV, as a mean over polarisations. That is summed over the 3 transitions within about 0.03 eV of the lowest.", "Up to 9 eV, the mean ε₂, smoothed, has peaks of 4.2 at 6.0 eV and 5.7 at 7.9 eV.", "The index rises by 0.1813 from 656 to 486 nm, for an Abbe number of 8.3, which doesn't count, since the crystal absorbs at or near those wavelengths.", "Sunlight (AM1.5G) offers 52.1 mA/cm² above the band gap of 0.90 eV, of which a film 500 nm thick on a mirror, with no reflection at its front, absorbs 9.3. With only the radiative loss of a perfect absorber with that gap, a film's efficiency would be 4.8%. That counts only direct absorption. With so indirect a gap a real film also absorbs with a phonon's help, as silicon does, and could be far more efficient.", "The remaining notes are on the crystal's structure and ground state.", "Learned potentials relaxed some other structures of this formula and put them higher, and DFT didn't calculate them, so one may still be lower."]}, "run_times": {"this_property": ["HSE06 single point (2 atoms, 8×8×8 k-mesh): 4 s on 16 vCPUs (Intel Xeon).", "r²SCAN single point with independent-particle optics, 2 runs (2 atoms, 13×13×13 k-mesh): 2 s (1 k-point for the optics, 4 empty bands) and 5 s (7 empty bands) on 4 vCPUs (Intel Xeon).", "Together these used 92 vCPU-seconds."]}}